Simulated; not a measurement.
{"material": "amorphous SiO₂/largely crystalline HfO₂ with an oxide layer of 50% In and 50% Na", "family": "dipole layers between amorphous silica and largely crystalline hafnia", "design": {"dopant": "Na", "codopant": "In", "share": 50}, "added_cations_1e14_per_cm2": {"In": 3.63, "Na": 3.63}, "method": "Learned potentials made this structure. NEP89 quenched the two films, and PET-MAD relaxed them, and then, with every mass set to 25 u, melted the middle of the stack at 5000 K, held it at 3200 K for 4.5 ps, cooled it to 1400 K in 9 ps and then to 100 K, and relaxed it. r²SCAN at 500 eV (PAW, Γ point, dipole correction) then relaxed it for up to 12 steps, towards 0.12 eV/Å. Atoms tagged 0 stayed where the potentials put them, and those tagged 2 moved as one body. The undoped stacks' and crystalline oxides' values were calculated beforehand in the DFT code, with the same PAW files. A threshold shift is the vacuum step of a blank, which is the same stack with a layer of HfO₂, less this stack's.", "check_against_measurements": "This method missed its check: for six elements, differences between mean shifts were 0.32 V off, where 0.25 was allowed and predicting no change gives 0.44. That supports a large change's direction, and not its size. The other quantities are unchecked. No measured shift was compared for In. No measured shift was compared for Na.", "limits": "There is no silicon channel, gate metal or fixed charge, and the layer was put at the interface by hand. The potentials have no explicit long-range electrostatics. PET-MAD's energies favour large dipoles more than r²SCAN's do, so it probably exaggerates differences between layers. The slab's free faces can set its gap. The melt's height is fixed by an assumed volume for each oxide, which the added thickness mostly repeats.", "note": "This is one small glass. Its step scatters from glass to glass by 0.6 to 1.2 V, depending on the layer, so only the mean of many is a prediction. A state's shares are as the DFT code divides it among the atoms, and another division would give other shares.", "zero_of_the_shifts": "The blank only adds HfO₂ to HfO₂, which should shift nothing, yet its vacuum step lies 0.26 ± 0.05 V from that of the stack with no layer, for an unknown cause. So the zero of these shifts is unsure by about that much, and those from the blank were mostly more negative than the measured ones.", "threshold_shift_of_all_cells_V": {"mean": -0.918, "standard_error": 0.085, "cells": 128, "mean_from_the_stack_with_no_layer": -0.653}, "r2SCAN": {"vacuum_step_hafnia_less_silica_eV": -0.96, "slab_gap_eV": 3.214, "highest_filled_state_shares": {"O": 0.96, "Si": 0.0, "Hf": 0.04, "Na": 0.0, "In": 0.0}, "lowest_empty_state_shares": {"O": 0.52, "Si": 0.01, "Hf": 0.13, "Na": 0.01, "In": 0.34}, "threshold_shift_V": -0.865, "largest_force_left_eV_per_angstrom": 0.106, "dopants": {"In": {"effective_coordination_number": 4.35, "oxygen_bond_angstrom": 2.097, "share_of_its_oxygens_on_Si": 0.47, "share_of_its_oxygens_on_Hf": 0.65}, "Na": {"effective_coordination_number": 4.0, "oxygen_bond_angstrom": 2.361, "share_of_its_oxygens_on_Si": 0.77, "share_of_its_oxygens_on_Hf": 0.46}}, "Si_O_Si_bridges": 40, "oxygens_on_one_Si": 16, "O_O_bonds": 0}, "structure_from_the_learned_potentials": {"cell_angstrom": [10.5, 10.5, 28.0], "elements": "O Si O O O O O O Si Si O O O Si O O O Si O O Si O O O Si Si O Si Si Si Si O O O O O O Si Si O Si O Si O O O O O Si Si O O O Si O O O Si O O Si O Si O O Si Si O O O O O Hf O O O Hf O O O O O O O O O Hf O Hf O O O O O O O Hf O O O O O Hf O Hf O O O Hf O Hf Hf Hf O O O Hf O Hf Hf O O O Hf Hf O Hf O Hf O O Hf O O O Hf O Hf Hf Hf O Hf O O O Na Na In O Na O O In In O Na O O In O", "tags": "1100001100011111010100011011000110001000100101011100010010010101011010002121112222112222121221221112211112122222121211112112212221221111121221111111111111111111", "positions_angstrom": [[7.703, 3.122, 14.178], [0.528, 1.428, 9.059], [7.84, 9.416, 5.503], [8.157, 5.403, 7.292], [1.144, 0.239, 5.75], [3.814, 4.537, 5.49], [4.321, 0.265, 9.43], [7.036, 0.88, 9.479], [5.002, 1.686, 6.025], [2.759, 5.348, 6.453], [5.724, 2.92, 5.279], [2.449, 9.064, 10.415], [9.797, 2.344, 9.752], [2.989, 0.133, 10.437], [9.028, 6.786, 11.787], [1.144, 8.289, 12.471], [7.448, 3.324, 8.801], [10.022, 5.83, 10.883], [1.737, 1.59, 7.872], [0.865, 6.679, 10.432], [8.158, 5.497, 5.665], [0.932, 2.723, 5.552], [3.029, 6.828, 5.871], [9.236, 5.18, 9.615], [1.46, 4.254, 12.585], [9.995, 9.21, 8.555], [10.186, 8.855, 10.136], [6.796, 1.811, 14.228], [6.322, 9.556, 6.069], [4.019, 7.942, 6.487], [8.679, 4.283, 8.342], [5.089, 5.554, 9.89], [4.222, 7.379, 14.174], [1.177, 5.092, 6.352], [6.14, 9.698, 7.687], [0.122, 8.522, 5.507], [0.055, 4.579, 11.788], [4.744, 5.787, 8.349], [5.435, 4.437, 5.734], [9.903, 0.354, 8.605], [8.42, 6.992, 13.345], [5.652, 0.36, 5.409], [0.051, 3.935, 6.13], [4.632, 3.871, 17.62], [9.838, 3.474, 7.524], [5.659, 1.66, 13.021], [8.956, 8.503, 7.543], [6.122, 9.086, 15.943], [1.064, 8.266, 10.857], [8.07, 2.177, 9.871], [4.578, 7.365, 7.924], [5.369, 8.294, 5.655], [9.338, 4.465, 5.176], [5.583, 6.427, 13.939], [8.583, 6.984, 5.265], [2.973, 9.179, 6.396], [7.869, 2.369, 11.413], [1.333, 9.26, 6.353], [5.412, 1.902, 7.57], [1.582, 0.949, 10.199], [9.041, 8.372, 5.921], [5.271, 5.268, 12.848], [1.845, 1.586, 6.252], [7.703, 0.457, 14.134], [5.596, 4.886, 7.296], [4.158, 1.013, 13.313], [5.699, 0.572, 8.554], [3.397, 1.702, 5.842], [9.041, 8.239, 14.24], [3.217, 5.222, 8.036], [0.969, 8.95, 7.91], [6.674, 5.241, 5.035], [6.357, 7.611, 22.538], [3.044, 2.4, 19.349], [10.313, 5.873, 22.912], [3.748, 5.826, 19.312], [0.776, 4.284, 15.935], [5.175, 1.214, 18.232], [2.255, 9.369, 22.959], [5.06, 9.36, 22.908], [2.574, 4.114, 21.135], [10.354, 4.125, 20.949], [9.996, 10.147, 16.157], [8.932, 2.213, 19.28], [2.256, 5.863, 22.953], [7.829, 0.615, 21.148], [6.355, 0.612, 22.535], [7.501, 9.365, 22.965], [2.801, 4.191, 18.524], [10.36, 0.616, 20.952], [6.801, 7.355, 13.269], [10.306, 2.376, 22.903], [2.579, 0.614, 21.144], [5.984, 5.794, 15.35], [5.11, 7.606, 20.95], [7.832, 7.619, 21.154], [9.847, 0.802, 17.923], [8.732, 7.924, 16.923], [2.493, 3.376, 16.592], [5.103, 4.111, 20.942], [2.249, 2.368, 22.954], [3.455, 1.95, 14.43], [7.972, 9.626, 15.63], [8.796, 9.547, 19.31], [2.204, 7.351, 13.874], [10.362, 7.63, 20.959], [3.683, 9.278, 19.372], [7.826, 4.12, 21.142], [3.694, 5.863, 21.425], [7.497, 2.365, 22.954], [8.944, 5.869, 21.438], [1.106, 4.117, 22.532], [4.274, 2.222, 16.387], [5.109, 0.607, 20.947], [10.322, 2.55, 17.012], [5.059, 5.856, 22.904], [8.071, 7.677, 18.752], [1.112, 6.284, 15.238], [4.708, 7.59, 18.744], [4.183, 9.103, 15.673], [5.054, 2.364, 22.901], [6.395, 6.468, 18.597], [1.166, 0.215, 18.339], [1.112, 7.619, 22.542], [1.106, 0.618, 22.537], [3.832, 7.716, 17.052], [3.695, 9.364, 21.431], [7.502, 5.862, 22.963], [8.939, 2.369, 21.429], [6.324, 8.967, 18.835], [10.311, 9.377, 22.923], [3.69, 2.365, 21.424], [7.563, 3.898, 17.694], [8.929, 5.896, 19.311], [0.965, 4.78, 18.102], [3.032, 0.484, 18.682], [6.002, 1.921, 15.617], [6.352, 4.113, 22.53], [6.788, 0.357, 18.969], [8.948, 9.369, 21.443], [2.58, 7.616, 21.147], [9.482, 4.087, 18.434], [3.419, 0.334, 16.662], [2.321, 5.646, 12.773], [3.493, 0.735, 11.846], [9.498, 2.732, 12.888], [1.479, 0.678, 15.335], [0.062, 8.075, 15.885], [7.825, 0.434, 17.283], [7.228, 4.337, 12.249], [9.512, 4.974, 16.539], [8.626, 5.556, 13.976], [3.926, 4.887, 11.394], [6.076, 4.46, 18.944], [4.311, 10.037, 13.907], [7.009, 0.169, 11.833], [2.501, 3.454, 11.629], [1.968, 8.828, 15.213], [7.651, 4.657, 15.64], [0.941, 3.611, 13.988]]}, "structure_after_r2SCAN": {"cell_angstrom": [10.5, 10.5, 28.0], "elements": "O Si O O O O O O Si Si O O O Si O O O Si O O Si O O O Si Si O Si Si Si Si O O O O O O Si Si O Si O Si O O O O O Si Si O O O Si O O O Si O O Si O Si O O Si Si O O O O O Hf O O O Hf O O O O O O O O O Hf O Hf O O O O O O O Hf O O O O O Hf O Hf O O O Hf O Hf Hf Hf O O O Hf O Hf Hf O O O Hf Hf O Hf O Hf O O Hf O O O Hf O Hf Hf Hf O Hf O O O Na Na In O Na O O In In O Na O O In O", "tags": "1100001100011111010100011011000110001000100101011100010010010101011010002121112222112222121221221112211112122222121211112112212221221111121221111111111111111111", "positions_angstrom": [[7.818, 2.959, 14.04], [0.54, 1.416, 9.06], [7.84, 9.416, 5.503], [8.157, 5.403, 7.292], [1.144, 0.239, 5.75], [3.814, 4.537, 5.49], [4.322, 0.252, 9.387], [7.061, 0.86, 9.419], [5.002, 1.686, 6.025], [2.759, 5.348, 6.453], [5.724, 2.92, 5.279], [2.468, 9.009, 10.322], [9.82, 2.342, 9.739], [2.994, 0.076, 10.386], [9.13, 6.708, 11.726], [1.232, 8.139, 12.391], [7.448, 3.324, 8.801], [10.112, 5.764, 10.819], [1.737, 1.59, 7.872], [0.917, 6.625, 10.304], [8.158, 5.497, 5.665], [0.932, 2.723, 5.552], [3.029, 6.828, 5.871], [9.25, 5.156, 9.594], [1.534, 4.086, 12.466], [9.995, 9.21, 8.555], [10.209, 8.826, 10.126], [6.907, 1.65, 14.09], [6.322, 9.556, 6.069], [4.019, 7.942, 6.487], [8.679, 4.283, 8.342], [5.111, 5.553, 9.878], [4.313, 7.178, 14.039], [1.177, 5.092, 6.352], [6.14, 9.698, 7.687], [0.122, 8.522, 5.507], [0.149, 4.49, 11.68], [4.744, 5.787, 8.349], [5.435, 4.437, 5.734], [9.903, 0.354, 8.605], [8.509, 6.859, 13.267], [5.652, 0.36, 5.409], [0.051, 3.935, 6.13], [4.716, 3.668, 17.491], [9.838, 3.474, 7.524], [5.752, 1.443, 12.913], [8.956, 8.503, 7.543], [6.219, 8.943, 15.784], [1.107, 8.195, 10.785], [8.086, 2.145, 9.833], [4.578, 7.365, 7.924], [5.369, 8.294, 5.655], [9.338, 4.465, 5.176], [5.682, 6.244, 13.846], [8.583, 6.984, 5.265], [2.973, 9.179, 6.396], [7.892, 2.26, 11.378], [1.333, 9.26, 6.353], [5.412, 1.902, 7.57], [1.58, 0.891, 10.183], [9.041, 8.372, 5.921], [5.396, 5.059, 12.774], [1.845, 1.586, 6.252], [7.829, 0.302, 14.004], [5.596, 4.886, 7.296], [4.252, 0.815, 13.228], [5.701, 0.568, 8.538], [3.397, 1.702, 5.842], [9.144, 8.105, 14.133], [3.217, 5.222, 8.036], [0.969, 8.95, 7.91], [6.674, 5.241, 5.035], [6.406, 7.349, 22.387], [3.131, 2.143, 19.191], [10.362, 5.611, 22.761], [3.786, 5.597, 19.166], [0.879, 4.068, 15.804], [5.291, 1.003, 18.102], [2.304, 9.107, 22.808], [5.109, 9.098, 22.757], [2.623, 3.852, 20.984], [10.404, 3.863, 20.797], [10.096, 9.921, 16.058], [8.984, 1.964, 19.143], [2.305, 5.601, 22.802], [7.879, 0.353, 20.996], [6.405, 0.35, 22.384], [7.551, 9.103, 22.814], [2.882, 3.945, 18.392], [10.41, 0.354, 20.8], [6.887, 7.183, 13.173], [10.355, 2.114, 22.751], [2.629, 0.352, 20.993], [6.094, 5.628, 15.26], [5.16, 7.344, 20.799], [7.882, 7.357, 21.003], [9.944, 0.566, 17.802], [8.784, 7.684, 16.778], [2.585, 3.155, 16.46], [5.152, 3.849, 20.791], [2.299, 2.106, 22.803], [3.565, 1.748, 14.351], [8.072, 9.459, 15.495], [8.859, 9.292, 19.162], [2.298, 7.172, 13.775], [10.412, 7.368, 20.808], [3.735, 9.006, 19.218], [7.876, 3.858, 20.991], [3.743, 5.601, 21.274], [7.546, 2.103, 22.802], [8.994, 5.607, 21.287], [1.155, 3.855, 22.38], [4.391, 2.008, 16.282], [5.158, 0.345, 20.796], [10.429, 2.302, 16.899], [5.108, 5.594, 22.753], [8.13, 7.422, 18.604], [1.208, 6.07, 15.132], [4.774, 7.333, 18.594], [4.281, 8.9, 15.55], [5.104, 2.102, 22.75], [6.465, 6.2, 18.49], [1.264, -0.047, 18.195], [1.161, 7.357, 22.391], [1.156, 0.356, 22.385], [3.971, 7.454, 16.869], [3.745, 9.102, 21.279], [7.551, 5.6, 22.812], [8.989, 2.107, 21.277], [6.391, 8.718, 18.673], [10.361, 9.115, 22.772], [3.739, 2.103, 21.273], [7.668, 3.667, 17.543], [8.999, 5.646, 19.162], [1.046, 4.533, 17.975], [3.12, 0.225, 18.542], [6.118, 1.761, 15.486], [6.401, 3.851, 22.379], [6.88, 0.104, 18.833], [8.998, 9.107, 21.291], [2.63, 7.354, 20.996], [9.574, 3.841, 18.302], [3.54, 0.103, 16.54], [2.419, 5.457, 12.691], [3.501, 0.627, 11.8], [9.614, 2.493, 12.759], [1.572, 0.454, 15.23], [0.145, 7.85, 15.794], [7.922, 0.218, 17.152], [7.411, 4.269, 12.174], [9.615, 4.728, 16.412], [8.744, 5.428, 13.894], [4.028, 4.702, 11.35], [6.183, 4.18, 18.81], [4.381, 9.815, 13.763], [7.13, -0.021, 11.732], [2.564, 3.298, 11.492], [2.057, 8.616, 15.124], [7.752, 4.466, 15.514], [1.01, 3.4, 13.844]]}, "run_times": ["melt and quench of 2 cells with the learned potential PET-MAD, 64 runs (160 atoms): 1,886 to 6,805 s each on 4 vCPUs (AMD EPYC, Intel Xeon).", "r²SCAN relaxation, 128 runs (160 atoms): 115 to 591 s each on 16 vCPUs (AMD EPYC, Intel Xeon).", "HSE06 single point, 4 runs (160 atoms): 429 to 851 s each on 16 vCPUs (AMD EPYC, Intel Xeon)."]}